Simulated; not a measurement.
{"formula": "SeF", "space_group": "P1", "property": "Pockels effect", "method": {"name": "r²SCAN perturbation theory for χ⁽²⁾, the Raman tensors and the Born charges, and r²SCAN+rVV10 finite displacements for the vibrations at Γ, in a clamped cell at 0 K and at low optical frequency", "program": "The DFT code, with our own scripts for combining those by Veithen, Gonze and Ghosez's formula", "known_error": "In our tests on three crystals whose gaps in r²SCAN are under 1.5 eV, CdSe's r was 0.9 times the measured one, GaAs's 1.4 times, and CuCl's had the wrong sign."}, "notes": ["r is in Voigt's notation, with x along a and y in the plane of a and b. Symmetry gives the entries that aren't listed, and all change sign in the inverted crystal.", "Each largest value is over all polarisations of the light and directions of the field. The field's sense, which isn't given, is the one that makes r positive, and its parts' signs follow that.", "A field E changes the refractive index n by −n³rE/2.", "The electrons' and the ions' parts are given for the six largest entries only.", "The remaining notes are on the crystal's structure and ground state.", "The gap of a halide in r²SCAN+rVV10 is typically 25 to 35% too narrow, by our tests."], "structure": {"cell": {"a": 4.874, "b": 4.861, "c": 7.541, "alpha": 100.57, "beta": 103.21, "gamma": 105.19}, "sites": [["Se", "1a", 0, 0, 0], ["Se", "1a", 0.0069, 0.6572, 0.6195], ["Se", "1a", 0.3664, 0.8581, 0.189], ["Se", "1a", 0.5623, 0.6185, -0.0212], ["F", "1a", 0.131, 0.9684, 0.5235], ["F", "1a", 0.6583, 0.6945, 0.5509], ["F", "1a", 0.8182, 0.3326, 0.6877], ["F", "1a", 0.9585, 0.4286, 0.4031]], "relaxed_in": "r²SCAN+rVV10", "starting_structure": "a calculated one from the Alexandria database"}, "values": {"largest_r_pm_per_V": 10.7, "largest_n3r_pm_per_V": 138, "largest_n3r_over_the_permittivity_along_the_field_pm_per_V": 19.8, "of_the_largest_r": {"light_polarised": "at θ = 52° from z and φ = −151° from x", "field": "at θ = 53° from z and φ = −156° from x", "electrons_part_pm_per_V": 6.97, "ions_part_pm_per_V": 3.68, "clamped_permittivity_along_the_field": 7.43, "vibrations_that_give_most": [{"frequency_cm-1": 233, "part_pm_per_V": 1.14, "kinetic_energy": "71% on Se and 29% on F"}, {"frequency_cm-1": 231, "part_pm_per_V": -0.76, "kinetic_energy": "55% on Se and 45% on F"}, {"frequency_cm-1": 109, "part_pm_per_V": 0.67, "kinetic_energy": "54% on F and 46% on Se"}]}, "of_the_largest_n3r": {"light_polarised": "at θ = 71° from z and φ = −162° from x", "field": "at θ = 56° from z and φ = −154° from x", "refractive_index": 2.462, "r_pm_per_V": 9.25, "electrons_part_pm_per_V": 6.04, "ions_part_pm_per_V": 3.21, "vibrations_that_give_most": [{"frequency_cm-1": 233, "part_pm_per_V": 1.44, "kinetic_energy": "71% on Se and 29% on F"}, {"frequency_cm-1": 231, "part_pm_per_V": -1.11, "kinetic_energy": "55% on Se and 45% on F"}]}, "of_the_largest_n3r_over_the_permittivity": {"light_polarised": "at θ = 70° from z and φ = −165° from x", "field": "at θ = 35° from z and φ = −133° from x", "refractive_index": 2.473, "r_pm_per_V": 8.27, "electrons_part_pm_per_V": 4.85, "ions_part_pm_per_V": 3.42, "clamped_permittivity_along_the_field": 6.3, "vibrations_that_give_most": [{"frequency_cm-1": 233, "part_pm_per_V": 1.25, "kinetic_energy": "71% on Se and 29% on F"}, {"frequency_cm-1": 231, "part_pm_per_V": -0.77, "kinetic_energy": "55% on Se and 45% on F"}]}, "r_pm_per_V": {"r33": -7.76, "r51": -4.38, "r21": 4.01, "r13": -3.68, "r62": 3.38, "r61": 3.32, "r11": 2.57, "r12": 1.43, "r53": 1.4, "r22": -1.33, "r63": -1.26, "r42": -1.25, "r31": 1.18, "r32": 0.72, "r23": 0.56, "r52": -0.44, "r43": -0.13, "r41": -0.1}, "electrons_parts_pm_per_V": {"r33": -3.58, "r51": -3.01, "r21": 5.51, "r13": -1.59, "r62": 2.99, "r61": 3.12}, "ions_parts_pm_per_V": {"r33": -4.19, "r51": -1.37, "r21": -1.5, "r13": -2.09, "r62": 0.39, "r61": 0.19}, "refractive_indices_for_light_polarised": {"at θ = 55° from z and φ = 92° from x": 1.85, "at θ = 36° from z and φ = −81° from x": 1.868, "at θ = 86° from z and φ = −175° from x": 2.595}}, "ground_state": {"method": "r²SCAN+rVV10", "program": "dft", "energy_above_hull_meV_per_atom": 40, "magnetic_order": "none"}, "notes_on_the_results": {"notes": ["The electrons' response keeps r²SCAN's own gap, which is about 1.5 eV on its k-mesh, though a mesh can miss the band edges. The cell is clamped, as above its acoustic resonances, so the part that a piezoelectric strain adds is left out.", "The remaining notes are on the crystal's structure and ground state.", "Another structure of this formula, one from Alexandria in space group P1 too but with its atoms arranged differently, lies 7 meV per atom below the crystal."]}, "run_times": {"this_property": ["r²SCAN DFPT Raman tensors and χ⁽²⁾ with their ground state (8 atoms, 75 k-points, 486-point k-mesh for the density and further k-points of its own for the field's response): 22 min on 16 vCPUs (Intel Xeon).", "r²SCAN+rVV10 finite-difference Γ-point phonons with their ground state (8 atoms, 160 k-points): 4.5 min on 16 vCPUs (Intel Xeon).", "r²SCAN DFPT permittivity and Born charges with their ground state (8 atoms, 160 k-points, further k-points of its own for the field's response): 99 s on 16 vCPUs (Intel Xeon).", "Together these used 7.6 vCPU-hours."]}}